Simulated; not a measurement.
{"formula": "BiPt2Se3", "space_group": "P-3m1", "property": "electric field gradients and quadrupole couplings", "method": {"name": "r²SCAN+rVV10", "program": "dft", "known_error": "In our tests on 74 crystals, 83 quadrupole couplings of various elements lay typically 10% from the measured ones, and within 25% four times in five, though small ones can be far off."}, "notes": ["The gradients are for atoms at rest. Vzz is the tensor's principal value of largest size. A coupling is the size of eQVzz/h, for the isotope's tabulated quadrupole moment Q (Stone, IAEA, INDC(NDS)-0833, 2021, and for Bi arXiv:2503.19488). A site's number counts its element's sites in the structure's order. The gradients are calculated with harder PAW data than usual, which can change the gradients at elements other than Bi by about a tenth.", "Spin–orbit coupling is left out, which can move the gradients at and beside Bi and Pt. In our tests it moved some heavy elements' by next to nothing, and Bi's in Bi₂Se₃ by over half."], "caution": "Some of these results are doubtful; see the notes after them.", "values": {"sites": {"Bi": {"Vzz_1e21_V_per_m2": 15.6, "asymmetry": 0.0, "Vzz_axis": "along c", "isotope": "209Bi", "quadrupole_coupling_size_MHz": 160, "highest_NQR_line_MHz": 26.6}, "Pt1": {"Vzz_1e21_V_per_m2": null}, "Pt2": {"Vzz_1e21_V_per_m2": null}, "Se": {"Vzz_1e21_V_per_m2": -5.87, "asymmetry": 0.27}}}, "structure": {"cell": {"a": 7.678, "c": 5.176}, "sites": [["Bi", "2d", "1/3", "2/3", 0.3371], ["Pt", "1a", 0, 0, 0], ["Pt", "3e", 0.5, 0, 0], ["Se", "6i", 0.172, 0.828, 0.7654]], "relaxed_in": "r²SCAN+rVV10", "starting_structure": "a guess, made by putting other elements into a known structure and scaling its cell"}, "ground_state": {"method": "r²SCAN+rVV10", "program": "dft", "energy_above_hull_meV_per_atom": 41, "magnetic_order": "none"}, "notes_on_the_results": {"notes": ["In 10²¹ V/m², Vzz comes out as +5.65 (asymmetry 0.00) at Pt1 and +13.8 (asymmetry 0.57) at Pt2. That isn't given as a value, since it's what is left of large parts that cancel, on which our codes have disagreed.", "By Löwdin's projections, Bi's p orbital along the axis of Vzz holds 0.92 electrons, and the two across it 0.99 each on average. These counts move charge from anions to cations, so they compare only between sites with like neighbours, and to about 0.03 electron. In our tests an imbalance of under 0.2 electron followed the gradient poorly.", "At Se, a coarser mesh of k-points may change the gradient by up to a quarter, or by 0.04 × 10²¹ V/m² where it is small."]}, "run_times": {"this_property": ["r²SCAN+rVV10 single point with electric field gradients, 2 runs (12 atoms, 800 eV cutoff): 29 s (480 k-points) and 46 s (900 k-points) on 16 vCPUs (Intel Xeon).", "r²SCAN+rVV10 single point (12 atoms, 480 k-points): 20 s on 16 vCPUs (Intel Xeon).", "Together these used 25 vCPU-minutes."]}}